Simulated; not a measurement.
{"formula": "NiRuIr2", "space_group": "Pmmm", "property": "band gap", "method": {"name": "HSE06, without phonons or spin–orbit coupling", "program": "dft", "known_error": "In our tests HSE06 closed several narrow gaps, of up to 0.3 eV, and an optical one of 0.75 eV. A zero can also be false where the real crystal has a lower symmetry."}, "caution": "Some of these results are doubtful; see the notes after them.", "values": {"band_gap_eV": 0.0}, "structure": {"cell": {"a": 2.685, "b": 3.714, "c": 5.289}, "sites": [["Ni", "1a", 0, 0, 0], ["Ru", "1c", 0, 0, 0.5], ["Ir", "2t", 0.5, 0.5, 0.2443]], "relaxed_in": "r²SCAN", "starting_structure": "a calculated one from the Alexandria database"}, "ground_state": {"method": "r²SCAN", "program": "dft", "energy_above_hull_meV_per_atom": 33, "band_gap_eV": 0.0, "band_gap_with_spin_orbit_eV": 0.0, "magnetic_order": "antiferromagnetic", "kind_of_order_is_decided_in_this_method": false}, "notes_on_the_results": {"notes": ["The moments change markedly in HSE06: one on Ni is 1.16 μB, against 0.18 μB in r²SCAN.", "In a metal a hybrid usually overstates the moments of d electrons, so the larger moment needn't be the right one.", "The remaining notes are on the crystal's structure and ground state.", "The magnetic order is undecided, since the lowest states are too close to rank with confidence. DFT often gives a metal weak moments that the real one lacks, so this one's may not be real.", "The moments vanish in a run with spin–orbit coupling, so the magnetic order that is given may exist only without it."]}, "run_times": {"this_property": ["HSE06 single point with band energies (8 atoms, 150 k-points, bands at 14 k-points, spin-polarised): 52 s on 16 vCPUs (AMD EPYC)."]}}